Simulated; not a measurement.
{"material": "amorphous SiO₂/largely crystalline HfO₂ with an oxide layer of Lu", "family": "dipole layers between amorphous silica and largely crystalline hafnia", "design": {"dopant": "Lu", "codopant": null, "share": 50}, "added_cations_1e14_per_cm2": {"Lu": 7.26}, "method": "Learned potentials made this structure. NEP89 quenched the two films, and PET-MAD relaxed them, and then, with every mass set to 25 u, melted the middle of the stack at 5000 K, held it at 3200 K for 4.5 ps, cooled it to 1400 K in 9 ps and then to 100 K, and relaxed it. r²SCAN at 500 eV (PAW, Γ point, dipole correction) then relaxed it for up to 12 steps, towards 0.12 eV/Å. Atoms tagged 0 stayed where the potentials put them, and those tagged 2 moved as one body. The undoped stacks' and crystalline oxides' values were calculated beforehand in the DFT code, with the same PAW files. A threshold shift is the vacuum step of a blank, which is the same stack with a layer of HfO₂, less this stack's.", "check_against_measurements": "This method missed its check: for six elements, differences between mean shifts were 0.32 V off, where 0.25 was allowed and predicting no change gives 0.44. That supports a large change's direction, and not its size. The other quantities are unchecked. No measured shift was compared for Lu.", "limits": "There is no silicon channel, gate metal or fixed charge, and the layer was put at the interface by hand. The potentials have no explicit long-range electrostatics. PET-MAD's energies favour large dipoles more than r²SCAN's do, so it probably exaggerates differences between layers. The slab's free faces can set its gap. The melt's height is fixed by an assumed volume for each oxide, which the added thickness mostly repeats.", "note": "This is one small glass. Its step scatters from glass to glass by 0.6 to 1.2 V, depending on the layer, so only the mean of many is a prediction. A state's shares are as the DFT code divides it among the atoms, and another division would give other shares.", "zero_of_the_shifts": "The blank only adds HfO₂ to HfO₂, which should shift nothing, yet its vacuum step lies 0.26 ± 0.05 V from that of the stack with no layer, for an unknown cause. So the zero of these shifts is unsure by about that much, and those from the blank were mostly more negative than the measured ones. This layer's mean shift is negative from the blank and positive from the stack with no layer, so the calculation doesn't show which way it moves a threshold.", "threshold_shift_of_all_cells_V": {"mean": -0.252, "standard_error": 0.076, "cells": 128, "mean_from_the_stack_with_no_layer": 0.013}, "r2SCAN": {"vacuum_step_hafnia_less_silica_eV": -1.237, "slab_gap_eV": 4.087, "highest_filled_state_shares": {"Si": 0.01, "O": 0.89, "Hf": 0.01, "Lu": 0.09}, "lowest_empty_state_shares": {"Si": 0.0, "O": 0.4, "Hf": 0.6, "Lu": 0.0}, "threshold_shift_V": -0.855, "largest_force_left_eV_per_angstrom": 0.09, "dopants": {"Lu": {"effective_coordination_number": 4.78, "oxygen_bond_angstrom": 2.193, "share_of_its_oxygens_on_Si": 0.53, "share_of_its_oxygens_on_Hf": 0.5}}, "Si_O_Si_bridges": 41, "oxygens_on_one_Si": 14, "O_O_bonds": 0}, "structure_from_the_learned_potentials": {"cell_angstrom": [10.5, 10.5, 29.0], "elements": "Si O Si Si Si O O O O Si O O Si O O O O O Si O O Si O O Si Si O Si O Si O O O O Si O O Si O Si O O O Si Si O Si Si Si O Si O O O Si O O O O O O O O Si O O O O O Si O O O Hf Hf Hf Hf Hf Hf O Hf O Hf O O O O O Hf Hf O O O O Hf O O O Hf O O O O O Hf O O O O Hf Hf Hf Hf O O O O O O O O Hf O Hf O O O Hf O O O O Hf O O O O Hf O Hf O O Hf O O O O Lu O Lu Lu Lu Lu Lu O O O O O O O O Lu Lu", "tags": "11110110001110111110001100100110001001000111100100111100011001000011011112122121111121212221122221111212121121221211221111211221112211222222122211111111111111111111", "positions_angstrom": [[9.428, 8.321, 11.957], [8.984, 6.969, 15.984], [5.866, 4.518, 13.995], [2.131, 7.073, 9.451], [8.864, 7.868, 6.324], [0.068, 1.847, 11.944], [1.167, 5.721, 9.63], [5.533, 2.681, 6.661], [7.373, 4.471, 6.021], [2.384, 2.802, 8.877], [3.086, 10.11, 14.939], [9.359, 4.343, 10.238], [4.886, 5.818, 11.583], [10.433, 10.126, 8.552], [4.292, 9.75, 10.088], [8.996, 1.139, 9.865], [8.965, 7.807, 10.481], [3.125, 1.669, 9.762], [7.831, 7.535, 9.36], [9.747, 3.645, 5.372], [7.304, 3.575, 8.465], [9.928, 2.061, 5.752], [4.876, 7.401, 11.382], [10.092, 9.785, 11.644], [4.35, 5.27, 8.781], [6.373, 3.944, 7.172], [2.119, 7.716, 10.891], [0.784, 9.171, 7.54], [3.167, 4.187, 8.662], [0.741, 3.0, 12.906], [0.865, 4.394, 11.917], [6.188, 0.344, 5.642], [8.029, 0.079, 7.488], [1.421, 7.861, 8.225], [0.472, 4.458, 10.332], [2.064, 2.247, 7.413], [4.922, 0.519, 7.995], [7.207, 10.149, 12.854], [10.311, 8.581, 6.403], [8.949, 4.845, 6.154], [3.718, 6.763, 8.86], [2.212, 8.089, 16.183], [7.374, 4.27, 14.517], [8.415, 4.654, 8.975], [4.553, 0.78, 9.581], [1.906, 10.106, 6.857], [2.13, 1.106, 6.28], [9.496, 0.793, 11.389], [5.07, 1.144, 6.495], [5.334, 5.141, 7.512], [5.386, 8.805, 10.801], [3.498, 5.135, 12.067], [5.39, 1.684, 10.597], [7.54, 5.948, 9.394], [7.746, 10.481, 5.882], [3.649, 1.097, 5.696], [9.071, 6.394, 5.649], [5.116, 4.94, 10.195], [6.94, 0.03, 14.389], [9.815, 1.931, 7.381], [0.899, 1.515, 5.282], [5.91, 9.714, 12.036], [9.45, 4.824, 7.711], [9.256, 0.728, 8.32], [8.181, 7.773, 7.809], [7.981, 8.925, 5.442], [5.26, 2.975, 13.563], [8.099, 0.855, 12.247], [8.751, 1.072, 5.165], [3.501, 8.534, 15.186], [6.564, 8.454, 9.741], [1.034, 3.107, 9.66], [5.36, 2.042, 16.211], [7.082, 9.108, 23.406], [1.108, 9.956, 15.958], [8.832, 6.524, 22.307], [5.33, 1.272, 22.304], [3.48, 5.05, 19.621], [5.33, 6.521, 22.308], [3.639, 6.188, 17.924], [7.154, 5.036, 19.705], [3.796, 8.773, 18.462], [8.623, 2.253, 18.384], [7.274, 8.644, 17.228], [1.829, 10.403, 23.776], [6.71, 3.306, 18.847], [0.085, 5.115, 21.828], [8.751, 6.372, 20.128], [0.081, 9.111, 23.407], [1.83, 6.522, 22.312], [0.077, 10.364, 21.823], [3.308, 7.559, 13.931], [1.54, 4.037, 19.093], [3.579, 10.36, 21.82], [0.081, 3.858, 23.409], [7.082, 2.385, 22.017], [1.828, 2.709, 23.832], [1.889, 6.322, 20.195], [5.418, 7.692, 17.867], [0.066, 6.512, 18.174], [6.027, 8.533, 19.584], [8.832, 7.96, 23.834], [1.899, 1.161, 20.106], [5.33, 10.401, 23.777], [7.22, 10.044, 19.724], [0.082, 7.641, 22.017], [1.727, 9.13, 20.031], [5.301, 0.806, 20.101], [8.829, 10.401, 23.781], [3.435, 10.253, 19.74], [8.832, 1.273, 22.306], [3.581, 9.108, 23.405], [0.128, 10.378, 19.616], [1.83, 7.962, 23.835], [3.968, 3.263, 18.993], [0.059, 1.572, 18.389], [7.083, 10.358, 21.821], [3.58, 7.634, 22.019], [3.515, 0.919, 18.036], [8.817, 0.996, 20.208], [9.9, 9.849, 15.103], [5.33, 1.946, 18.222], [0.08, 2.392, 22.014], [1.999, 2.336, 18.052], [7.01, 6.209, 18.087], [7.082, 7.635, 22.018], [8.828, 5.15, 23.778], [8.686, 7.376, 18.035], [9.068, 3.976, 19.36], [2.736, 3.524, 16.508], [5.331, 2.709, 23.831], [3.577, 5.108, 21.825], [0.09, 5.241, 19.709], [8.981, 9.03, 19.34], [7.078, 5.109, 21.823], [3.58, 2.386, 22.017], [5.329, 5.15, 23.781], [3.579, 3.857, 23.408], [8.832, 2.709, 23.834], [1.828, 1.274, 22.303], [1.575, 1.342, 16.231], [5.331, 7.96, 23.832], [7.081, 3.856, 23.406], [1.83, 5.152, 23.788], [5.301, 5.856, 20.138], [8.544, 2.511, 16.503], [10.167, 7.16, 12.802], [1.902, 6.595, 12.714], [4.884, 8.208, 15.968], [7.175, 2.163, 15.06], [1.896, 7.764, 18.386], [2.971, 5.541, 15.845], [9.686, 5.464, 14.507], [3.385, 1.937, 15.174], [1.251, 5.678, 14.611], [6.052, 5.365, 12.591], [4.793, 5.136, 14.989], [10.23, 3.426, 14.048], [7.096, 0.804, 18.172], [0.577, 9.457, 17.791], [8.106, 8.73, 12.926], [2.327, 2.547, 13.187], [8.142, 8.833, 15.286], [4.082, 2.933, 11.8]]}, "structure_after_r2SCAN": {"cell_angstrom": [10.5, 10.5, 29.0], "elements": "Si O Si Si Si O O O O Si O O Si O O O O O Si O O Si O O Si Si O Si O Si O O O O Si O O Si O Si O O O Si Si O Si Si Si O Si O O O Si O O O O O O O O Si O O O O O Si O O O Hf Hf Hf Hf Hf Hf O Hf O Hf O O O O O Hf Hf O O O O Hf O O O Hf O O O O O Hf O O O O Hf Hf Hf Hf O O O O O O O O Hf O Hf O O O Hf O O O O Hf O O O O Hf O Hf O O Hf O O O O Lu O Lu Lu Lu Lu Lu O O O O O O O O Lu Lu", "tags": "11110110001110111110001100100110001001000111100100111100011001000011011112122121111121212221122221111212121121221211221111211221112211222222122211111111111111111111", "positions_angstrom": [[9.575, 8.306, 11.878], [9.266, 6.922, 15.894], [6.126, 4.536, 13.88], [2.146, 7.086, 9.445], [8.864, 7.868, 6.324], [0.218, 1.817, 11.9], [1.19, 5.734, 9.637], [5.533, 2.681, 6.661], [7.373, 4.471, 6.021], [2.384, 2.802, 8.877], [3.459, 10.122, 14.82], [9.38, 4.36, 10.25], [5.009, 5.869, 11.567], [10.433, 10.126, 8.552], [4.376, 9.787, 10.124], [9.036, 1.165, 9.864], [9.111, 7.752, 10.418], [3.159, 1.68, 9.751], [7.9, 7.536, 9.369], [9.747, 3.645, 5.372], [7.304, 3.575, 8.465], [9.928, 2.061, 5.752], [4.973, 7.437, 11.321], [10.203, 9.779, 11.551], [4.35, 5.27, 8.781], [6.373, 3.944, 7.172], [2.162, 7.754, 10.87], [0.784, 9.171, 7.54], [3.167, 4.187, 8.662], [0.923, 2.959, 12.856], [0.96, 4.379, 11.897], [6.188, 0.344, 5.642], [8.029, 0.079, 7.488], [1.421, 7.861, 8.225], [0.499, 4.467, 10.33], [2.064, 2.247, 7.413], [4.922, 0.519, 7.995], [7.356, 10.132, 12.848], [10.311, 8.581, 6.403], [8.949, 4.845, 6.154], [3.718, 6.763, 8.86], [2.573, 8.111, 16.073], [7.658, 4.264, 14.321], [8.422, 4.654, 8.986], [4.591, 0.805, 9.572], [1.906, 10.106, 6.857], [2.13, 1.106, 6.28], [9.612, 0.793, 11.355], [5.07, 1.144, 6.495], [5.334, 5.141, 7.512], [5.494, 8.866, 10.823], [3.644, 5.196, 12.121], [5.475, 1.73, 10.516], [7.551, 5.958, 9.407], [7.746, 10.481, 5.882], [3.649, 1.097, 5.696], [9.071, 6.394, 5.649], [5.132, 4.94, 10.187], [7.186, -0.013, 14.399], [9.815, 1.931, 7.381], [0.899, 1.515, 5.282], [6.008, 9.759, 12.08], [9.45, 4.824, 7.711], [9.256, 0.728, 8.32], [8.181, 7.773, 7.809], [7.981, 8.925, 5.442], [5.448, 3.036, 13.448], [8.239, 0.86, 12.258], [8.751, 1.072, 5.165], [3.86, 8.546, 15.075], [6.711, 8.535, 9.803], [1.025, 3.114, 9.632], [5.725, 2.075, 16.064], [7.446, 9.08, 23.257], [1.44, 9.942, 15.819], [9.196, 6.496, 22.158], [5.693, 1.245, 22.155], [3.836, 5.028, 19.477], [5.694, 6.494, 22.159], [3.979, 6.175, 17.788], [7.508, 5.016, 19.565], [4.167, 8.757, 18.347], [8.97, 2.257, 18.255], [7.63, 8.652, 17.156], [2.192, 10.375, 23.626], [7.061, 3.282, 18.742], [0.449, 5.088, 21.678], [9.111, 6.361, 19.982], [0.445, 9.083, 23.257], [2.194, 6.495, 22.162], [0.441, 10.337, 21.673], [3.595, 7.575, 13.824], [1.894, 4.046, 18.907], [3.942, 10.332, 21.671], [0.445, 3.831, 23.259], [7.445, 2.358, 21.867], [2.192, 2.681, 23.683], [2.248, 6.308, 20.052], [5.772, 7.664, 17.756], [0.424, 6.516, 18.043], [6.398, 8.508, 19.472], [9.196, 7.932, 23.684], [2.265, 1.165, 19.954], [5.694, 10.373, 23.628], [7.576, 10.034, 19.563], [0.445, 7.613, 21.867], [2.086, 9.142, 19.892], [5.666, 0.793, 19.945], [9.192, 10.374, 23.632], [3.804, 10.259, 19.59], [9.196, 1.245, 22.157], [3.945, 9.081, 23.256], [0.482, 10.382, 19.47], [2.194, 7.935, 23.686], [4.312, 3.244, 18.84], [0.406, 1.585, 18.26], [7.446, 10.331, 21.672], [3.944, 7.607, 21.87], [3.88, 0.906, 17.867], [9.166, 0.989, 20.061], [10.224, 9.788, 14.969], [5.692, 1.944, 18.069], [0.444, 2.365, 21.864], [2.349, 2.322, 17.904], [7.363, 6.192, 17.96], [7.445, 7.608, 21.868], [9.191, 5.123, 23.629], [9.038, 7.365, 17.953], [9.42, 3.982, 19.209], [3.085, 3.508, 16.347], [5.694, 2.681, 23.682], [3.94, 5.08, 21.676], [0.454, 5.228, 19.56], [9.349, 9.023, 19.236], [7.442, 5.082, 21.674], [3.943, 2.358, 21.868], [5.692, 5.122, 23.631], [3.943, 3.829, 23.259], [9.196, 2.682, 23.685], [2.192, 1.247, 22.154], [1.907, 1.321, 16.094], [5.695, 7.932, 23.682], [7.444, 3.829, 23.257], [2.194, 5.124, 23.638], [5.652, 5.844, 19.986], [8.878, 2.593, 16.385], [10.318, 7.172, 12.755], [2.074, 6.651, 12.709], [5.242, 8.197, 15.849], [7.552, 2.168, 14.932], [2.248, 7.767, 18.268], [3.284, 5.535, 15.738], [9.922, 5.405, 14.455], [3.74, 1.909, 15.044], [1.488, 5.684, 14.564], [6.242, 5.428, 12.493], [5.154, 5.196, 14.943], [10.452, 3.338, 14.044], [7.459, 0.8, 18.008], [0.918, 9.465, 17.649], [8.241, 8.71, 12.83], [2.518, 2.541, 13.081], [8.451, 8.781, 15.192], [4.227, 3.018, 11.717]]}, "run_times": ["melt and quench of 2 cells with the learned potential PET-MAD, 64 runs (164 atoms): 2,737 to 4,659 s each on 4 vCPUs (AMD EPYC, Intel Xeon).", "r²SCAN relaxation, 128 runs (164 atoms): 130 to 1,307 s each on 16 vCPUs (AMD EPYC, Intel Xeon).", "HSE06 single point, 4 runs (164 atoms): 473 to 563 s each on 16 vCPUs (AMD EPYC)."]}